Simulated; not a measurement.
{"formula": "Mg2AgGa2", "space_group": "C2/m", "property": "relaxed structure and formation energy", "method": {"name": "r²SCAN", "program": "dft", "known_error": "On alloys and other crystals with few anions or none in our tests, it missed measured formation enthalpies by 0.05 eV per atom and volumes by 1.5% on average. Its competing phases and elements may have used any of our builds. Put on one zero, their energies agreed within 0.13 meV per atom in nine of ten, but about one magnetic run in fifty ended in another state."}, "notes": ["A learned potential took the relaxation's first steps, and DFT finished it. No distortion of lower symmetry was looked for, except any that an order of spins or orbitals brings, so the crystal may be unstable against one.", "The hull is built from a list of measured and predicted phases of these elements, in the same method. Most of those were relaxed by a learned potential and then loosely by DFT, which in a few left the potential's cell as it was.", "In our tests the cohesive energies of 22 transition metals missed by 0.4 eV per atom on average, and a compound carries its elements' errors in proportion.", "The states at the Fermi level are averaged over about 0.1 eV.", "A label such as Mg1 counts that element's sites, in the structure's order.", "The formation energy is relative to hcp Mg, fcc Ag and α-Ga.", "Our list of phases has no other structure of this formula, so none was compared."], "values": {"formation_energy_eV_per_atom": -0.131, "energy_above_hull_meV_per_atom": 42, "cohesive_energy_eV_per_atom": 2.53, "band_gap_eV": 0.0, "states_at_fermi_level_per_eV_per_atom": 0.28, "unenhanced_sommerfeld_coefficient_mJ_per_K2_per_mol_of_atoms": 0.67, "density_g_per_cm3": 5.22, "volume_Å3_per_atom": 18.84, "magnetic_order": "none", "dimensions_of_bonding": 3, "is_polar": false, "nearest_neighbours_Å": {"Ga–Ga": 2.54, "Ag–Ga": 2.58, "Mg–Ga": 2.81}, "neighbours": {"Mg1": "7 Ga at 2.87 to 3.20 Å, 4 Ag (2 at 2.91, 1 at 3.01 and 1 at 3.04 Å) and 2 Mg at 3.18 and 3.24 Å", "Mg2": "6 Ga at 2.81 to 3.10 Å, 4 Mg (1 at 3.11, 1 at 3.18 and 2 at 3.41 Å) and 2 Ag at 3.18 Å", "Ag": "4 Ga (2 at 2.58, 1 at 2.64 and 1 at 2.89 Å) and 6 Mg at 2.91 to 3.18 Å", "Ga1": "2 Ga at 2.54 and 3.04 Å, 3 Ag (2 at 2.58 and 1 at 2.89 Å) and 6 Mg at 2.87 to 3.20 Å", "Ga2": "2 Ga at 2.63 and 3.04 Å, 1 Ag at 2.64 Å and 7 Mg (1 at 2.81, 4 at 2.90 and 2 at 3.10 Å)"}, "shortest_distances_of_other_pairs_Å": {"Ag–Ag": 3.51}, "lowest_mixture_of_other_formulas": [{"formula": "MgGa2", "space_group": "P6_3/mmc", "share_of_atoms": 0.6, "formation_energy_eV_per_atom": -0.149, "structure_is_from": "the Materials Project"}, {"formula": "MgAg", "space_group": "Pm-3m", "share_of_atoms": 0.4, "formation_energy_eV_per_atom": -0.211, "structure_is_from": "the Materials Project"}], "energy_above_that_mixture_meV_per_atom": 42}, "structure": {"cell": {"a": 9.895, "b": 4.405, "c": 9.321, "beta": 111.92}, "sites": [["Mg", "4i", 0.0317, 0, 0.3417], ["Mg", "4i", 0.1689, 0, 0.0828], ["Ag", "4i", 0.2745, 0, 0.6544], ["Ga", "4i", 0.3717, 0, 0.3982], ["Ga", "4i", 0.4652, 0, 0.1229]], "relaxed_in": "r²SCAN", "before_relaxation": {"source": "a calculated one from the Alexandria database", "space_group": "C2/m", "cell": {"a": 9.938, "b": 4.459, "c": 9.398, "beta": 111.26}, "sites": [["Mg", "4i", 0.0339, 0, 0.3428], ["Mg", "4i", 0.1681, 0, 0.0806], ["Ag", "4i", 0.2746, 0, 0.6603], ["Ga", "4i", 0.371, 0, 0.3977], ["Ga", "4i", 0.4628, 0, 0.1235]]}}, "notes_on_the_results": {"notes": ["No moments survive from a start with parallel spins."]}, "run_times": {"relaxation_and_ground_state": ["The learned potential PET-MAD, first guess at the structure, which DFT may not use (10 atoms): 10 s on 4 vCPUs (Intel Xeon).", "r²SCAN single point, 2 runs (10 atoms): 7 s (64 k-points, spin-polarised) and 18 s (192 k-points, light settings) on 4 vCPUs.", "r²SCAN single point, 2 runs (10 atoms): 6 s (192 k-points, spin-polarised, light settings) and 8 s (540 k-points) on 16 vCPUs (AMD EPYC).", "r²SCAN relaxation, 2 runs (10 atoms): 15 s (240 k-points, 6 steps) and 26 s (540 k-points, 4 steps) on 16 vCPUs (Intel Xeon).", "r²SCAN single point with band energies (10 atoms, 240 k-points, bands at 314 k-points): 13 s on 16 vCPUs (Intel Xeon).", "Together these used 20 vCPU-minutes."]}}